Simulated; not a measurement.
{"formula": "C14H20N2O2", "space_group": "P2_1/c", "property": "spin–orbit splittings at the band edges", "method": {"name": "r²SCAN with spin–orbit coupling", "program": "dft", "known_error": "In our tests on 11 semiconductors with no atom heavier than tellurium, r²SCAN's split-off energies were typically 5% under the measured ones (in Carrier and Wei, arXiv:cond-mat/0403409), while its gaps are usually too narrow, and its spin splittings have had only one test against measurement (Sakano et al., arXiv:1205.3005)."}, "notes": ["The bands, and so the gap, were made self-consistent with spin–orbit coupling, with no atom moved.", "The crystal has an inversion, which with time reversal keeps every level twofold, so no band's spins are split.", "Coordinates of k are in the reciprocal axes of the conventional cell.", "The remaining notes are on the crystal's structure and ground state.", "In a crystal of molecules, the gap in r²SCAN+rVV10 was typically 35 to 45% narrower than by G₀W₀ in our tests."], "values": {"r²SCAN_gap_without_the_coupling_eV": 3.25, "r²SCAN_gap_with_the_coupling_eV": 3.25, "valence_top_at": "zone-boundary point k = (0.5, 0, 0)", "conduction_bottom_at": "zone-boundary point k = (0.5, 0, 0)", "valence_spin_splitting_meV": 0, "valence_spin_splitting_coefficient_α_eV_Å": 0, "conduction_spin_splitting_meV": 0, "conduction_spin_splitting_coefficient_α_eV_Å": 0}, "structure": {"cell": {"a": 6.721, "b": 8.019, "c": 11.122, "beta": 91.86}, "sites": [["C", "4e", 0.0209, -0.0038, 0.1763], ["C", "4e", 0.0766, 0.5075, 0.2035], ["C", "4e", 0.2513, 0.6139, 0.4227], ["C", "4e", 0.3334, 0.0976, 0.515], ["C", "4e", 0.361, 0.6323, 0.3067], ["C", "4e", 0.397, 0.5058, 0.1103], ["C", "4e", 0.4334, 0.1038, 0.4078], ["H", "4e", 0.0135, 0.124, 0.867], ["H", "4e", 0.028, 0.0993, 0.6498], ["H", "4e", 0.0262, 0.6215, 0.1564], ["H", "4e", 0.1821, 0.0071, 0.1891], ["H", "4e", 0.206, 0.1788, 0.5249], ["H", "4e", 0.2866, 0.4924, 0.4644], ["H", "4e", 0.2953, 0.7136, 0.4847], ["H", "4e", 0.3402, 0.7602, 0.2717], ["H", "4e", 0.3796, 0.1909, 0.3396], ["H", "4e", 0.48, 0.1166, 0.1729], ["O", "4e", 0.0421, 0.6264, 0.4025], ["N", "4e", 0.2944, 0.5079, 0.2188]], "relaxed_in": "r²SCAN+rVV10", "starting_structure": "a measured one from the Crystallography Open Database"}, "ground_state": {"method": "r²SCAN+rVV10", "program": "dft", "energy_above_hull_meV_per_atom": 185, "magnetic_order": "none"}, "notes_on_the_results": {"notes": ["Without the coupling, neither edge is a threefold level that lies clear of the other bands, so no split-off energy is given.", "The remaining notes are on the crystal's structure and ground state.", "Its volume ends 5% smaller than in the measured structure from which it began. The calculation leaves out thermal and zero-point expansion."]}, "run_times": {"this_property": ["r²SCAN single point, 2 runs (76 atoms): 7 s (18 k-points) and 11 s (72 k-points) on 16 vCPUs (AMD EPYC).", "r²SCAN single point with band energies, 3 runs (76 atoms, 18 k-points): from 19 s (bands at 17 k-points) to 27 s (bands at 76 k-points) on 16 vCPUs, summing to 71 s.", "r²SCAN+SOC single point with band energies (76 atoms, 18 k-points, with a search for the band edges over many further k-points): 35 s on 16 vCPUs (Intel Xeon).", "Together these used 33 vCPU-minutes."]}}